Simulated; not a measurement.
{"series": "The ions of MMe3(iPr), in the gas", "what_changes": "the central atom, M", "about": "These values are gathered from the members' own records, and the series may have further members that aren't given here. A pair of members is compared in the methods that have both. The methods disagree on it if two put it in opposite orders, each by more than any stated margin, and it's otherwise too close to tell if one is within that margin. Signs are counted likewise. A percentage is null where the mean size is within the margin. Agreement between methods doesn't show that they're right.", "quantities": [{"quantity": "the vertical ionisation energy, in eV", "methods_and_checks": ["Single points in PySCF, in a triple-zeta basis with diffuse functions (quadruple zeta for CCSD(T)), on ωB97X-D3(BJ) structures, with a shared spin–orbit shift and, unless the value is vertical, zero-point energy. A member may never have been made. The check that follows covers only the members that are marked as within it. On 58 measured vertical ionisation energies of main-group molecules (all closed-shell, and mostly halides, hydrides and organics), ωB97M-V is off by a mean of 0.14 eV (1.3%), which passes the limit of 3% that was set beforehand, as do its trends."], "members": [{"member": "SiMe3(iPr)", "ωB97M-V": 9.53, "PBE0-D3(BJ)": 9.28, "r²SCAN-D4": 9.12, "B2GP-PLYP-D3(BJ)": 9.51, "CCSD(T)": 9.67}, {"member": "GeMe3(iPr)", "ωB97M-V": 9.24, "PBE0-D3(BJ)": 9.02, "r²SCAN-D4": 8.87, "B2GP-PLYP-D3(BJ)": 9.22, "CCSD(T)": 9.37}, {"member": "SnMe3(iPr)", "ωB97M-V": 8.78, "PBE0-D3(BJ)": 8.57, "r²SCAN-D4": 8.41, "B2GP-PLYP-D3(BJ)": 8.73, "CCSD(T)": 8.88}], "agreement": {"margin": 0.05, "all methods": {"on_each_member's_sign": {"agree": 3, "disagree": 0}, "on_each_pair's_order": {"agree": 3, "disagree": 0}}, "PBE0-D3(BJ) against ωB97M-V": {"on_each_member's_sign": {"agree": 3, "disagree": 0}, "on_each_pair's_order": {"agree": 3, "disagree": 0}, "mean_difference": -0.227, "mean_absolute_difference_as_percent_of_the_mean_size": 2.5, "mean_absolute_difference_in_changes_between_members_as_percent_of_their_mean_size": 5.3}, "r²SCAN-D4 against ωB97M-V": {"on_each_member's_sign": {"agree": 3, "disagree": 0}, "on_each_pair's_order": {"agree": 3, "disagree": 0}, "mean_difference": -0.383, "mean_absolute_difference_as_percent_of_the_mean_size": 4.2, "mean_absolute_difference_in_changes_between_members_as_percent_of_their_mean_size": 5.3}, "B2GP-PLYP-D3(BJ) against ωB97M-V": {"on_each_member's_sign": {"agree": 3, "disagree": 0}, "on_each_pair's_order": {"agree": 3, "disagree": 0}, "mean_difference": -0.03, "mean_absolute_difference_as_percent_of_the_mean_size": 0.3, "mean_absolute_difference_in_changes_between_members_as_percent_of_their_mean_size": 4.0}, "CCSD(T) against ωB97M-V": {"on_each_member's_sign": {"agree": 3, "disagree": 0}, "on_each_pair's_order": {"agree": 3, "disagree": 0}, "mean_difference": 0.123, "mean_absolute_difference_as_percent_of_the_mean_size": 1.3, "mean_absolute_difference_in_changes_between_members_as_percent_of_their_mean_size": 5.3}}}, {"quantity": "the adiabatic ionisation energy, in eV", "methods_and_checks": ["Single points in PySCF, in a triple-zeta basis with diffuse functions (quadruple zeta for CCSD(T)), on ωB97X-D3(BJ) structures, with a shared spin–orbit shift and, unless the value is vertical, zero-point energy. A member may never have been made. Each ion has the lowest form that any start reached. Other isomers weren't searched for, and may lie lower. The check that follows covers only the members that are marked as within it. On 34 measured adiabatic ionisation energies of main-group molecules (mostly small hydrides, halides and alkyls, and none of Ga, In, Sn or Zn), ωB97M-V is off by a mean of 0.16 eV (1.6%), which passes the limit of 3% that was set beforehand, as do its trends."], "members": [{"member": "SiMe3(iPr)", "ωB97M-V": 8.45, "PBE0-D3(BJ)": 8.27, "r²SCAN-D4": 8.15, "B2GP-PLYP-D3(BJ)": 8.44, "CCSD(T)": 8.61}, {"member": "GeMe3(iPr)", "ωB97M-V": 8.18, "PBE0-D3(BJ)": 8.02, "r²SCAN-D4": 7.91, "B2GP-PLYP-D3(BJ)": 8.19, "CCSD(T)": 8.36}, {"member": "SnMe3(iPr)", "ωB97M-V": 7.78, "PBE0-D3(BJ)": 7.62, "r²SCAN-D4": 7.51, "B2GP-PLYP-D3(BJ)": 7.77, "CCSD(T)": 7.93}], "agreement": {"margin": 0.05, "all methods": {"on_each_member's_sign": {"agree": 3, "disagree": 0}, "on_each_pair's_order": {"agree": 3, "disagree": 0}}, "PBE0-D3(BJ) against ωB97M-V": {"on_each_member's_sign": {"agree": 3, "disagree": 0}, "on_each_pair's_order": {"agree": 3, "disagree": 0}, "mean_difference": -0.167, "mean_absolute_difference_as_percent_of_the_mean_size": 2.0, "mean_absolute_difference_in_changes_between_members_as_percent_of_their_mean_size": 3.0}, "r²SCAN-D4 against ωB97M-V": {"on_each_member's_sign": {"agree": 3, "disagree": 0}, "on_each_pair's_order": {"agree": 3, "disagree": 0}, "mean_difference": -0.28, "mean_absolute_difference_as_percent_of_the_mean_size": 3.4, "mean_absolute_difference_in_changes_between_members_as_percent_of_their_mean_size": 4.5}, "B2GP-PLYP-D3(BJ) against ωB97M-V": {"on_each_member's_sign": {"agree": 3, "disagree": 0}, "on_each_pair's_order": {"agree": 3, "disagree": 0}, "mean_difference": -0.00333, "mean_absolute_difference_as_percent_of_the_mean_size": 0.1, "mean_absolute_difference_in_changes_between_members_as_percent_of_their_mean_size": 3.0}, "CCSD(T) against ωB97M-V": {"on_each_member's_sign": {"agree": 3, "disagree": 0}, "on_each_pair's_order": {"agree": 3, "disagree": 0}, "mean_difference": 0.163, "mean_absolute_difference_as_percent_of_the_mean_size": 2.0, "mean_absolute_difference_in_changes_between_members_as_percent_of_their_mean_size": 4.5}}}, {"quantity": "the peak of the total cross section for ionisation by electrons, in Å²", "methods_and_checks": ["The binary-encounter-Bethe (BEB) model, on PySCF's Hartree–Fock orbitals with its threshold moved to DFT's ionisation energy, or on G₀W₀'s levels from ωB97X-D3(BJ). Both have core potentials beyond Ne. On 13 measured peak cross sections of main-group molecules (etchants, CO2 and halides of Si, Ga, Ge and Sn), BEB on Hartree–Fock's levels is off by a mean of 1.54 Å² (20.6%), and it misses the limits that were set beforehand (20% in values, 50% in their differences, and 85% of those with the right sign). On those 13, BEB on G₀W₀'s levels is off by 22.7%, and misses the limits too. On 7 more (alcohols, oxides of nitrogen and C2H2), which are too few to judge, the two are off by 12.5% and 20.6%, or 16.1% and 19.5% with a rough value for SiMe4."], "members": [{"member": "SiMe3(iPr)", "BEB on Hartree–Fock's levels": 20.1, "BEB on G₀W₀'s levels": 22.4}, {"member": "GeMe3(iPr)", "BEB on Hartree–Fock's levels": 20.4, "BEB on G₀W₀'s levels": 22.7}, {"member": "SnMe3(iPr)", "BEB on Hartree–Fock's levels": 21.1, "BEB on G₀W₀'s levels": 23.4}], "agreement": {"BEB on G₀W₀'s levels against BEB on Hartree–Fock's levels": {"on_each_member's_sign": {"agree": 3, "disagree": 0}, "on_each_pair's_order": {"agree": 3, "disagree": 0}, "mean_difference": 2.3, "mean_absolute_difference_as_percent_of_the_mean_size": 11.2, "mean_absolute_difference_in_changes_between_members_as_percent_of_their_mean_size": 0.0}}}, {"quantity": "the mean static electronic polarisability, in Å³", "methods_and_checks": ["ωB97M-V without its VV10 term, in PySCF, with all electrons in x2c-TZVPPall and diffuse functions. The polarisability is the electronic part alone, from the dipole in small static fields. The check that follows covers only the members that are marked as within it. On 16 measured polarisabilities (of hydrides, halides, three metallocenes and OsO4), ωB97M-V is off by a mean of 0.31 Å³ (3.6%), which passes the limit of 6% that was set beforehand, as do its trends."], "members": [{"member": "SiMe3(iPr)", "ωB97M-V": 15.2}, {"member": "GeMe3(iPr)", "ωB97M-V": 15.9}, {"member": "SnMe3(iPr)", "ωB97M-V": 17.4}]}]}